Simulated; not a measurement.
{"formula": "Ta4AlC3", "space_group": "P6_3/mmc", "property": "dilute substitutional solute", "of": {"solute": "Cu"}, "method": {"name": "r²SCAN supercell, relaxed in a fixed cell and corrected for its strain", "program": "dft", "known_error": "In pure non-magnetic metals, plain r²SCAN missed 22 measured heats of solution by 0.13 eV on average and up to 0.5, 32 changes of volume by 0.6 Å³ and up to 3.8, with transition metals' the worst, and 18 bindings with a vacancy by 0.07 eV and up to 0.2, and all three heats at saturation were 0.3 to 0.7 eV too high; no compound was checked."}, "notes": ["One atom of Cu took the place of one of Al or Ta or C in a supercell of 112 atoms that repeats every 8.3 Å, and the atoms were relaxed in the fixed cell. Each of five unlike sites was calculated.", "An element's sites are numbered in the order in which the structure lists them.", "The values leave out spin–orbit coupling."], "caution": "The crystal's structure or ground state is in some doubt; see the notes after the results.", "structure": {"cell": {"a": 3.125, "c": 24.167}, "sites": [["Ta", "4e", 0, 0, 0.1574], ["Ta", "4f", "1/3", "2/3", 0.0553], ["Al", "2c", "1/3", "2/3", 0.25], ["C", "2a", 0, 0, 0], ["C", "4f", "1/3", "2/3", 0.6079]], "relaxed_in": "r²SCAN", "starting_structure": "a measured one from the Crystallography Open Database"}, "values": {"replaces": "Al", "heat_of_solution_from_its_element_eV": 0.21, "chemical_potential_of_the_replaced_atom_for_that_heat_from_its_element_eV": -0.16, "heat_of_solution_at_saturation_eV": 0.53, "change_of_volume_Å3_per_solute_atom": -2.1}, "ground_state": {"method": "r²SCAN", "program": "dft", "energy_above_hull_meV_per_atom": 4, "magnetic_order": "none"}, "notes_on_the_results": {"notes": ["Its heat of solution on Al is 0.21 eV, counted from fcc Cu (space group Fm-3m). That is for the growth of the host that favours the solute most, with a chemical potential, counted from the element at 0 K, of −0.16 eV for Al, in equilibrium with solid TaAl₃ from the Materials Project, solid Ta₆C₅ (structure by analogy) and solid Ta₃AlC₂ from the Materials Project. The heat would be 1.55 eV on Ta1, 2.48 eV on Ta2, 2.91 eV on C1 and 3.34 eV on C2, in the growth that favours each. At saturation the heat on Al is 0.53 eV, with chemical potentials, counted from the elements at 0 K, of −0.32 eV for Cu and −0.16 eV for Al, in equilibrium with solid TaAl₃ from the Materials Project, solid Ta₆C₅ (structure by analogy), solid Ta₃AlC₂ from the Materials Project and solid CuAl₂ from the Materials Project. That heat depends on how stable solid Ta₆C₅ really is, for which only a predicted structure was used. The higher the heat at saturation, the less dissolves.", "With the Cu on Al, relaxing moves the nearest atoms: 6 Ta by 0.01 Å inwards; 6 Al by 0.07 Å inwards. The Cu stays on the site, and as nearest neighbours has 6 Ta at 2.87 Å and 6 Al at 3.05 Å. By the cell's stress and the host's bulk modulus, each atom of Cu would shrink the crystal by 2.1 Å³, or 16% of a mean atom's volume. The Cu has next to no moment.", "On Ta1 the Cu would change the volume by −2.2 Å³, and has 3 C at 2.41 Å and 3 Al at 2.56 Å. On Ta2 it would change the volume by −2.6 Å³, and has 6 C at 2.08 to 2.51 Å. On C1 it would change the volume by +6.3 Å³, and has 6 Ta at 2.37 Å. On C2 it would change the volume by +7.1 Å³, and has 6 Ta at 2.34 to 2.39 Å.", "No site between the atoms was calculated. Each cell was relaxed again after the Cu had been pushed 0.3 Å off its place, so that no symmetry could hold it. That gained no more than 0.02 eV. A lower form may still have been missed. Zero-point motion and the entropy of vibrations are left out.", "The remaining notes are on the crystal's structure and ground state.", "Learned potentials relaxed some other structures of this formula and put them higher, and DFT didn't calculate them, so one may still be lower."]}, "run_times": {"this_property": ["Choice of a supercell, 2 runs: 1 s each on 16 vCPUs (AMD EPYC).", "r²SCAN single point (16 atoms, 1,029 k-points): 64 s on 16 vCPUs (AMD EPYC).", "r²SCAN single point, 12 runs: from 58 s (16 atoms, 1,029 k-points) to 4.6 min (112 atoms, 147 k-points) on 16 vCPUs (AMD EPYC), summing to 29 min.", "r²SCAN relaxation in a fixed cell, 15 runs (112 atoms, 32 k-points): from 58 s (4 steps) to 5.4 min (6 steps) on 16 vCPUs (AMD EPYC), summing to 36 min.", "Together these used 18 vCPU-hours.", "Its runs, timed or not, include those on the perfect crystal, but not any shared ones behind its elements' energies and its competing phases."]}}